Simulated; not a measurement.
{"molecule": "PH2(NHMe)", "what": "How (methylamino)phosphine ionises, takes up an electron and breaks into ions, in the gas", "formula": "CH6NP", "ligands": {"NHMe": "methylamido"}, "about": "Each species is calculated as one molecule in vacuum, in its lowest form found. Molecules are chosen to fill series, and some have never been made.", "series": ["The ions of MH2(NHMe), in the gas", "The ions of P(NHMe)X2, in the gas", "The ions of PH2X, in the gas", "The ions of PH₃₋ₙ(NHMe)ₙ, in the gas", "Ions by the loss of H from MH2(NHMe), in the gas", "Ions by the loss of X from P(NHMe)X2, in the gas", "Ions by the loss of H from PH2X, in the gas", "Ions by the loss of H from PH₃₋ₙ(NHMe)ₙ, in the gas", "Ions by the loss of NHMe from MH2(NHMe), in the gas", "Ions by the loss of NHMe from P(NHMe)X2, in the gas", "Ions by the loss of X from PH2X, in the gas", "Ions by the loss of NHMe from PH₃₋ₙ(NHMe)ₙ, in the gas"], "method": {"program": "PySCF 2.15.1, with density fitting. Our own code converges most of its orbitals, by direct minimisation, moves the atoms, and does some of its sums in a faster order.", "structures": "Relaxed in ωB97X-D3(BJ) and def2-TZVP (def2-SVP on C and H past 12 atoms), with core potentials beyond Kr, and with diffuse s and p functions for an anion. Differences of its forces gave the harmonic vibrations. Hirshfeld's charges and spins rest on spherical, spin-restricted Hartree–Fock atoms in their ground configurations, with fractional fillings.", "search": "A neutral's shapes, conformers and spins were searched with the learned potential OrbMol-v2, and then with DFT. Each ion was relaxed in its likely spins, first in def2-SVP, from the neutral's structure, from forms that the potential proposed and, with up to 8 atoms, from stretched and bent ones. It's the lowest form that any start reached, even if its bonds changed. Other isomers weren't searched for, and may lie lower.", "energies": "Differences of single points on those structures, with all electrons and scalar relativity (X2C), in x2c-TZVPPall with diffuse s, p and d functions (on H, x2c-TZVPall with a diffuse s). Each electronic state is the lowest found in ωB97X-D3(BJ), and the other methods start from it. Open shells are unrestricted, and so is a singlet where that was found to lower it. The main method is ωB97M-V, whose VV10 term is added after convergence, and B2GP-PLYP is a double hybrid. Each species has the spin that is lowest in ωB97M-V, unless all three other functionals put another lower. PBE0, and r²SCAN more so, tend to spread a hole or an extra electron too widely, which makes such ions too stable. An anion counts only if it holds its electron, in ωB97M-V and at its own structure, since the energy of one that doesn't depends on the basis.", "CCSD(T)": "On BHandHLYP's determinant of the same state, in x2c-QZVPPall with diffuse s to f functions (on H, x2c-TZVPPall with diffuse s and p). The empty orbitals are cut to the natural ones with fillings over about 10⁻⁴, and MP2 adds the rest. The valence is correlated, with the outer core of groups 1 to 12 and the filled d shell of groups 13 and 14. It isn't extrapolated to a complete basis.", "shared_terms": "Every method's value includes the same spin–orbit shift, from two-component X2C with Boettger's screening, in a split-valence basis, with 30% exact and 70% non-collinear Slater exchange, whose spin part is scaled where a transition metal's spin would otherwise change. In tests that scaling itself lowered a state by up to 0.14 eV (2% of an ionisation energy), and which states had it isn't recorded. The shift can also miss much of a degenerate level's lowering, which matters most in small radicals of heavy metals. Adiabatic values and thresholds are for 0 K, with the same unscaled zero-point energies. Vertical ones have none. An affinity is positive where the anion lies below the neutral.", "neutrals_whose_search_was_refined_in_PBE0-D3(BJ)_in_dft": ["PH2(NHMe)", "PH2", "NHMe"]}, "checks_against_measurements": ["On 58 measured vertical ionisation energies of main-group molecules (all closed-shell, and mostly halides, hydrides and organics), ωB97M-V is off by a mean of 0.14 eV (1.3%), which passes the limit of 3% that was set beforehand, as do its trends. It had no case like this one, so this counts as unchecked.", "On 34 measured adiabatic ionisation energies of main-group molecules (mostly small hydrides, halides and alkyls, and none of Ga, In, Sn or Zn), ωB97M-V is off by a mean of 0.16 eV (1.6%), which passes the limit of 3% that was set beforehand, as do its trends. It had no case like this one, so this counts as unchecked.", "On 16 measured thresholds of dissociative ionisation (of halomethanes, three hydrides and three carbonyls), ωB97M-V is off by a mean of 0.25 eV (2.1%), which passes the limit of 3% that was set beforehand, as do its trends. It had no case like this one, so this counts as unchecked.", "Vertical affinities and the other thresholds have no check of their own."], "check_of_the_search": "120 of these molecules, of up to 25 atoms, were drawn at random and calculated again from other starts, with twice the search. Of 63 main-group ones, 59 kept their ionisation energies and adiabatic affinity within 0.05 eV (about 0.5% of an ionisation energy), and in 1 a value changed by over 0.2 eV or only one search found the ion. Of 57 with a transition metal, 54 kept their ionisation energies and adiabatic affinity within 0.05 eV (about 0.5% of an ionisation energy), and in none a value changed by over 0.2 eV or only one search found the ion.", "check_in_a_second_code": "Psi4 1.11 repeated ωB97M-V's single points for 56 small molecules drawn at random, from its own first guess and with no search for the electronic state. Of 99 adiabatic ionisation energies and affinities, 88 agree within 0.02 eV (about 0.2% of an ionisation energy, or 1% of an affinity), and 9 differ by over 0.1 eV. In 8 of those Psi4's total energies are the higher, as they would be if it stopped in a higher state. The median difference is 0.3 meV. ", "ionisation": {"vertical_ionisation_energy": {"eV": {"ωB97M-V": 9.34, "PBE0-D3(BJ)": 9.21, "r²SCAN-D4": 9.1, "B2GP-PLYP-D3(BJ)": 9.34, "CCSD(T)": 9.41}, "agreement": "They agree on its sign, and span 0.31 eV (3% of ωB97M-V's).", "of_which_eV": {"spin–orbit": 0.0}}, "adiabatic_ionisation_energy": {"eV": {"ωB97M-V": 8.22, "PBE0-D3(BJ)": 8.05, "r²SCAN-D4": 7.96, "B2GP-PLYP-D3(BJ)": 8.11, "CCSD(T)": 8.25}, "agreement": "They agree on its sign, and span 0.29 eV (4% of ωB97M-V's).", "of_which_eV": {"zero-point": -0.01, "spin–orbit": 0.0}}, "the_ion's_relaxation_from_the_neutral's_structure_in_ωB97M-V_eV": -1.12, "the_orbital_that_is_emptied_in_ωB97M-V": {"percent_on": {"N 2p": 71, "H 1s": 21}, "rms_radius_Å": 1.5, "without_that_electron_it_is_a": "doublet"}}, "attachment": {"notes": ["At the neutral's structure, PH2(NHMe)⁻ isn't bound in these calculations, so no vertical affinity is given.", "No form of PH2(NHMe)⁻ was found that holds its electron and lies less than 1 eV above PH2(NHMe), in ωB97X-D3(BJ) and without zero-point energy."]}, "breaking": {"a_threshold_is": "The least energy that an electron has to bring, for two parts at rest in their lowest forms. An ion can appear later than that, since no barrier or rate of breaking is calculated, and attachment happens only at the molecule's resonances, which aren't calculated either. A negative threshold means that the step gives out energy. To break a bond into neutrals or an ion pair, an electron usually has to excite the molecule first, which can take several eV more than the energy given. Only the breaks that are listed were calculated, and another, such as one within a ligand or the loss of H2 or HX, may need less.", "breaks": [{"parts": [{"species": "PH(NHMe)", "name": "hydrido(methylamido)phosphorus", "spins": {"PH(NHMe)": "doublet", "PH(NHMe)⁺": "singlet", "PH(NHMe)⁻": "singlet"}, "in_ωB97M-V_eV": {"adiabatic ionisation energy": 6.9, "adiabatic electron affinity": 0.65}}, {"species": "H", "name": "hydrogen atom", "spins": {"H": "doublet", "H⁺": "singlet", "H⁻": "singlet"}, "in_ωB97M-V_eV": {"adiabatic ionisation energy": 13.45, "adiabatic electron affinity": 0.76}}], "thresholds": [{"bond dissociation energy at 0 K": "PH2(NHMe) → PH(NHMe) + H", "eV": {"ωB97M-V": 3.2, "PBE0-D3(BJ)": 3.05, "r²SCAN-D4": 3.04, "B2GP-PLYP-D3(BJ)": 3.1, "CCSD(T)": 3.2}, "agreement": "They agree on its sign, and span 0.16 eV (5% of ωB97M-V's).", "of_which_eV": {"zero-point": -0.28, "spin–orbit": 0.0}}, {"dissociative ionisation": "e⁻ + PH2(NHMe) → PH(NHMe)⁺ + H + 2 e⁻", "eV": {"ωB97M-V": 10.1, "PBE0-D3(BJ)": 10.14, "r²SCAN-D4": 10.15, "B2GP-PLYP-D3(BJ)": 10.03, "CCSD(T)": 10.11}, "agreement": "They agree on its sign, and span 0.12 eV (1% of ωB97M-V's).", "of_which_eV": {"zero-point": -0.21, "spin–orbit": 0.0}, "dissociation_energy_of_PH2(NHMe)⁺_into_these_in_ωB97M-V_eV": 1.89}, {"dissociative ionisation": "e⁻ + PH2(NHMe) → PH(NHMe) + H⁺ + 2 e⁻", "eV": {"ωB97M-V": 16.65, "PBE0-D3(BJ)": 16.69, "r²SCAN-D4": 16.65, "B2GP-PLYP-D3(BJ)": 16.68, "CCSD(T)": 16.8}, "agreement": "They agree on its sign, and span 0.15 eV (1% of ωB97M-V's).", "of_which_eV": {"zero-point": -0.28, "spin–orbit": 0.0}, "dissociation_energy_of_PH2(NHMe)⁺_into_these_in_ωB97M-V_eV": 8.44}, {"dissociative attachment": "e⁻ + PH2(NHMe) → PH(NHMe)⁻ + H", "eV": {"ωB97M-V": 2.55, "PBE0-D3(BJ)": 2.5, "r²SCAN-D4": 2.5, "B2GP-PLYP-D3(BJ)": 2.54, "CCSD(T)": 2.51}, "agreement": "They agree on its sign, and span 0.05 eV (2% of ωB97M-V's).", "of_which_eV": {"zero-point": -0.31, "spin–orbit": 0.0}}, {"dissociative attachment": "e⁻ + PH2(NHMe) → PH(NHMe) + H⁻", "eV": {"ωB97M-V": 2.44, "PBE0-D3(BJ)": 2.47, "r²SCAN-D4": 2.36, "B2GP-PLYP-D3(BJ)": 2.59, "CCSD(T)": 2.48}, "agreement": "They agree on its sign, and span 0.23 eV (9% of ωB97M-V's).", "of_which_eV": {"zero-point": -0.28, "spin–orbit": 0.0}}, {"ion pair": "e⁻ + PH2(NHMe) → PH(NHMe)⁺ + H⁻ + e⁻", "eV": {"ωB97M-V": 9.34, "PBE0-D3(BJ)": 9.56, "r²SCAN-D4": 9.47, "B2GP-PLYP-D3(BJ)": 9.53, "CCSD(T)": 9.39}, "agreement": "They agree on its sign, and span 0.22 eV (2% of ωB97M-V's).", "of_which_eV": {"zero-point": -0.21, "spin–orbit": 0.0}}]}, {"parts": [{"species": "PH2", "name": "phosphorus dihydride", "spins": {"PH2": "doublet", "PH2⁺": "singlet", "PH2⁻": "singlet"}, "in_ωB97M-V_eV": {"adiabatic ionisation energy": 9.68, "adiabatic electron affinity": 1.23}}, {"species": "NHMe", "name": "methylaminyl radical", "spins": {"NHMe": "doublet", "NHMe⁺": "singlet", "NHMe⁻": "singlet"}, "in_ωB97M-V_eV": {"adiabatic ionisation energy, to NHMe⁺ (rearranged)": 5.94, "adiabatic electron affinity": 0.39}, "notes": ["NHMe⁺ has 1 stretched or broken C–H bond (2.00 Å) and 1 new N–H contact at a bonding distance (1.02 Å).", "In the search's def2-SVP, the lowest form with the neutral's bonds is a triplet 3.9 eV higher, which may not be a minimum."]}], "thresholds": [{"bond dissociation energy at 0 K": "PH2(NHMe) → PH2 + NHMe", "eV": {"ωB97M-V": 3.09, "PBE0-D3(BJ)": 2.94, "r²SCAN-D4": 2.75, "B2GP-PLYP-D3(BJ)": 2.99, "CCSD(T)": 3.03}, "agreement": "They agree on its sign, and span 0.34 eV (11% of ωB97M-V's).", "of_which_eV": {"zero-point": -0.28, "spin–orbit": 0.0}}, {"dissociative ionisation": "e⁻ + PH2(NHMe) → PH2⁺ + NHMe + 2 e⁻", "eV": {"ωB97M-V": 12.77, "PBE0-D3(BJ)": 12.93, "r²SCAN-D4": 12.91, "B2GP-PLYP-D3(BJ)": 12.79, "CCSD(T)": 12.82}, "agreement": "They agree on its sign, and span 0.16 eV (1% of ωB97M-V's).", "of_which_eV": {"zero-point": -0.27, "spin–orbit": 0.0}, "dissociation_energy_of_PH2(NHMe)⁺_into_these_in_ωB97M-V_eV": 4.56}, {"dissociative ionisation": "e⁻ + PH2(NHMe) → PH2 + NHMe⁺ (rearranged) + 2 e⁻", "eV": {"ωB97M-V": 9.03, "PBE0-D3(BJ)": 9.03, "r²SCAN-D4": 8.95, "B2GP-PLYP-D3(BJ)": 8.95, "CCSD(T)": 8.98}, "agreement": "They agree on its sign, and span 0.08 eV (1% of ωB97M-V's).", "of_which_eV": {"zero-point": -0.13, "spin–orbit": 0.0}, "dissociation_energy_of_PH2(NHMe)⁺_into_these_in_ωB97M-V_eV": 0.82}, {"dissociative attachment": "e⁻ + PH2(NHMe) → PH2⁻ + NHMe", "eV": {"ωB97M-V": 1.86, "PBE0-D3(BJ)": 1.8, "r²SCAN-D4": 1.63, "B2GP-PLYP-D3(BJ)": 1.89, "CCSD(T)": 1.81}, "agreement": "They agree on its sign, and span 0.26 eV (14% of ωB97M-V's).", "of_which_eV": {"zero-point": -0.29, "spin–orbit": 0.0}}, {"dissociative attachment": "e⁻ + PH2(NHMe) → PH2 + NHMe⁻", "eV": {"ωB97M-V": 2.7, "PBE0-D3(BJ)": 2.67, "r²SCAN-D4": 2.5, "B2GP-PLYP-D3(BJ)": 2.63, "CCSD(T)": 2.59}, "agreement": "They agree on its sign, and span 0.20 eV (7% of ωB97M-V's).", "of_which_eV": {"zero-point": -0.33, "spin–orbit": 0.0}}, {"ion pair": "e⁻ + PH2(NHMe) → PH2⁻ + NHMe⁺ (rearranged) + e⁻", "eV": {"ωB97M-V": 7.8, "PBE0-D3(BJ)": 7.89, "r²SCAN-D4": 7.82, "B2GP-PLYP-D3(BJ)": 7.84, "CCSD(T)": 7.77}, "agreement": "They agree on its sign, and span 0.12 eV (2% of ωB97M-V's).", "of_which_eV": {"zero-point": -0.15, "spin–orbit": 0.0}}]}], "notes": ["In ωB97M-V the lowest dissociative ionisation here is e⁻ + PH2(NHMe) → PH2 + NHMe⁺ (rearranged) + 2 e⁻, at 9.03 eV. It's the lowest in the other methods too.", "Of the thresholds given, the lowest whose ion keeps its own bonds is e⁻ + PH2(NHMe) → PH(NHMe)⁺ + H + 2 e⁻, at 10.10 eV.", "In ωB97M-V the lowest dissociative attachment here is e⁻ + PH2(NHMe) → PH2⁻ + NHMe, at 1.86 eV. It's the lowest in the other methods too."]}, "structures": [{"species": "PH2(NHMe)", "spin": "singlet", "in_ωB97X-D3(BJ)": {"parts": [{"part": "P", "count": 1, "Hirshfeld_charge_e": 0.09}, {"part": "H", "count": 1, "distances_Å": {"P–H": 1.418}, "Hirshfeld_charge_e": -0.01}, {"part": "H", "count": 1, "distances_Å": {"P–H": 1.429}, "Hirshfeld_charge_e": -0.03}, {"part": "NHMe", "count": 1, "distances_Å": {"P–N": 1.696}, "Hirshfeld_charge_e": -0.05}], "angles_degrees": {"H–P–H": [93], "H–P–N": [99, 102]}, "zero_point_energy_eV": 1.989, "atoms_Å": "P 0.000 0.000 0.000; H 0.544 0.288 1.278; H 1.294 -0.130 -0.592; C 0.531 2.649 -0.520; N -0.444 1.574 -0.449; H 0.034 3.591 -0.763; H 1.319 2.464 -1.264; H 1.011 2.763 0.456; H -1.140 1.599 -1.177"}}, {"species": "PH2(NHMe)⁺", "spin": "doublet", "⟨S²⟩_in_ωB97M-V": 0.76, "starts_relaxed": {"by the learned potential": 22, "by DFT": 2}, "in_ωB97X-D3(BJ)": {"parts": [{"part": "P", "count": 1, "Hirshfeld_charge_e": 0.46, "Hirshfeld_spin": 0.47}, {"part": "H", "count": 2, "distances_Å": {"P–H": 1.407}, "Hirshfeld_charge_e": 0.08, "Hirshfeld_spin": 0.05}, {"part": "NHMe", "count": 1, "distances_Å": {"P–N": 1.643}, "Hirshfeld_charge_e": 0.37, "Hirshfeld_spin": 0.42}], "angles_degrees": {"H–P–H": [107], "H–P–N": [105]}, "zero_point_energy_eV": 1.982, "atoms_Å": "P 0.000 0.000 0.000; H 1.171 0.109 0.771; H 0.106 -1.180 -0.758; C 0.533 2.586 -0.783; N 0.116 1.215 -1.101; H -0.340 3.238 -0.722; H 1.194 2.934 -1.578; H 1.069 2.597 0.165; H -0.373 1.097 -1.984"}}], "run_times": ["ωB97X-D3(BJ) relaxations of a neutral species, with its vibrations, and its single points in four functionals and with spin–orbit coupling, and its ions at that structure, its Hartree–Fock orbitals and its dipole in small fields, in PySCF, 5 runs (1 to 9 atoms): 6 to 367 s each on 4 vCPUs (AMD EPYC).", "CCSD(T) in a quadruple-zeta basis, in PySCF, 14 runs (1 to 9 atoms): 4 to 204 s each on 4 vCPUs (AMD EPYC, Intel Xeon).", "search over the ions' shapes, conformers and spins, with the learned potential OrbMol-v2, 4 runs (3 to 9 atoms): 16 to 38 s each on 4 vCPUs (AMD EPYC).", "ωB97X-D3(BJ) relaxations of a cation, with its vibrations, and its single points in four functionals and with spin–orbit coupling, in PySCF, 5 runs (1 to 9 atoms): 4 to 238 s each on 4 vCPUs (AMD EPYC).", "ωB97X-D3(BJ) relaxations of an anion, in PySCF (9 atoms): 69 s on 4 vCPUs (AMD EPYC).", "search over shapes, conformers and spins, with the learned potential OrbMol-v2 (8 atoms): 16 s on 4 vCPUs (AMD EPYC).", "ωB97X-D3(BJ) relaxations of an anion, with its vibrations, and its single points in four functionals and with spin–orbit coupling, in PySCF, 4 runs (1 to 8 atoms): 4 to 255 s each on 4 vCPUs (AMD EPYC)."]}